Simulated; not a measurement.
{"formula": "CdGa2SnAs4", "space_group": "I-42m", "property": "surface energy and band edges", "of": {"face": "(0 0 1)", "terminations": ["CdSn, with 2 As at 1.58 Å beneath it as cut", "2 As, with 2 Ga at 1.35 Å beneath it as cut"]}, "method": {"name": "r²SCAN+rVV10 on a slab", "program": "dft"}, "notes": ["The cut breaks 5.8 Cd–As (2.60 Å) and 5.8 Sn–As (2.60 Å) bonds per nm², for the two new faces together.", "The slab's two sides differ, so its energy and stress are their means, and any pair of numbers is in the order of the terminations.", "The slab is bare and stoichiometric. A learned potential (PET-OMat) chose its cut.", "The values leave out spin–orbit coupling.", "The remaining notes are on the crystal's structure and ground state.", "The ground state's two gaps alone don't show whether spin–orbit coupling has inverted the bands.", "With spin–orbit coupling a gap in r²SCAN+rVV10 is usually too narrow, unless the bands are inverted, so it needn't be nearer the real one than the gap without."], "caution": "Some of these results are doubtful; see the notes after them.", "structure": {"cell": {"a": 5.852, "c": 11.732}, "sites": [["Cd", "2a", 0, 0, 0], ["Ga", "4d", 0, 0.5, 0.25], ["Sn", "2b", 0, 0, 0.5], ["As", "8i", 0.2502, 0.2502, 0.1346]], "relaxed_in": "r²SCAN+rVV10", "starting_structure": "a calculated one from the Alexandria database", "slab": {"atoms": 64, "thickness_A": 23.5, "surface_cell": {"a": 8.28, "b": 8.28, "gamma": 90.0}}}, "values": {"mean_surface_energy_J_per_m2": null, "ionisation_energy_eV": null, "electron_affinity_eV": null}, "ground_state": {"method": "r²SCAN+rVV10", "program": "dft", "energy_above_hull_meV_per_atom": 24, "magnetic_order": "none"}, "notes_on_the_results": {"notes": ["As cut, the slab seems to have an electric field inside, from a polar cut or from charge that passes between its sides, and it wasn't relaxed. Another termination of this face needn't have one. Such a field tilts a slab's levels, and makes its energy depend on its thickness. So its figures are unreliable, and none is given as a value.", "The remaining notes are on the crystal's structure and ground state.", "In r²SCAN+rVV10, a gap as narrow as this crystal's is often half the real one, or less."], "on_the_method": {"known_error": "None applies, since it gives no value."}}, "run_times": {"this_property": ["The learned potential PET-OMat, first guess at the structure, which DFT may not use (8 atoms): 11 s on 4 vCPUs (AMD EPYC).", "The learned potential PET-OMat, screening and relaxations of candidate slabs, 3 runs (at most 128 atoms): from 51 s (1 face) to 4.3 min (13 faces) on 16 vCPUs (AMD EPYC), summing to 6.5 min.", "r²SCAN+rVV10 single point, 13 runs: from 20 s (8 atoms, 1,024 k-points) to 2.0 min (40 atoms, 64 k-points, cell with vacuum) on 16 vCPUs (AMD EPYC), summing to 13 min.", "r²SCAN+rVV10 single point, 6 runs: from 22 s (8 atoms, 144 k-points) to 54 s (16 atoms, 105 k-points) on 4 vCPUs (AMD EPYC), summing to 3.6 min.", "r²SCAN+rVV10 relaxation in a fixed cell, 6 runs (cell with vacuum): from 25 s (32 atoms, 16 k-points, 2 steps) to 2.2 min (40 atoms, 16 k-points, 8 steps) on 16 vCPUs (AMD EPYC), summing to 8.3 min.", "r²SCAN+rVV10 single point with band energies, 3 runs (cell with vacuum): from 49 s (32 atoms, 25 k-points, bands at 28 k-points) to 3.5 min (64 atoms, 15 k-points, bands at 18 k-points) on 16 vCPUs (AMD EPYC), summing to 5.8 min.", "r²SCAN+rVV10 single point with band energies, 2 runs (8 atoms, bands at 1 k-point): 10 s (75 k-points) and 11 s (5×5×5 k-mesh) on 4 vCPUs (AMD EPYC).", "HSE06 single point (8 atoms, 75 k-points): 20 s on 16 vCPUs (AMD EPYC).", "HSE06 single point with band energies (8 atoms, 75 k-points, bands at 3 k-points): 35 s on 16 vCPUs (AMD EPYC).", "HSE06 single point, 2 runs (24 atoms, 9 k-points, cell with vacuum): 5.4 to 9.3 min each on 16 vCPUs (AMD EPYC).", "HSE06 single point (48 atoms, 6 k-points, cell with vacuum): 48 min on 32 vCPUs (AMD EPYC).", "Together these used 39 vCPU-hours.", "These runs were for 5 cuts of its faces together."]}}